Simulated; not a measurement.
{"formula": "Fe3Pd12Pt", "space_group": "P4/mmm", "property": "Bader charges", "method": {"name": "r²SCAN, with Bader's analysis of the density", "program": "our DFT code", "known_error": "In our tests on over 100 crystals, our DFT code's and VASP's mean charges of an element differed by 0.01 e in the median, and by about 0.3 e at most, in perchlorates, where our DFT code's match a calculation with all the electrons."}, "notes": ["Sites are numbered by element in the order of the structure's list, and are given only where an element's atoms differ by 0.05 e or more.", "A Bader charge is not an oxidation state: in a salt it's usually smaller, and in an alloy it also counts how the atoms share the space.", "Our own script averages the atoms' charges, and gives any maximum of the density on a bond between two like atoms of a non-metal or metalloid to those atoms.", "Electrons between the atoms, as in an electride, count as an atom's unless the density has a maximum there.", "The values leave out spin–orbit coupling.", "The remaining notes are on the crystal's structure and ground state.", "r²SCAN puts the magnetic metals Cr, Fe and Co too low in energy beside many of their compounds, so one that has been made can seem unstable, most of all where that element is among its competing phases.", "r²SCAN can give a metal moments that are too large, or that the real one lacks, and can choose the wrong order."], "values": {"mean_charges_e": {"Fe": 0.85, "Pd": -0.19, "Pt": -0.27}, "charges_of_unlike_sites_e": {"Pd1": -0.27, "Pd2": 0.04, "Pd3": -0.24, "Pd4": -0.28, "Pd5": -0.11}, "mean_basin_volumes_Å3": {"Fe": 10.7, "Pd": 15.3, "Pt": 17.2}}, "structure": {"cell": {"a": 3.877, "c": 15.479}, "sites": [["Fe", "1a", 0, 0, 0], ["Fe", "2g", 0, 0, 0.2501], ["Pd", "1c", 0.5, 0.5, 0], ["Pd", "1d", 0.5, 0.5, 0.5], ["Pd", "2h", 0.5, 0.5, 0.2471], ["Pd", "4i", 0, 0.5, 0.1237], ["Pd", "4i", 0, 0.5, 0.3694], ["Pt", "1b", 0, 0, 0.5]], "relaxed_in": "r²SCAN", "starting_structure": "a calculated one from the Alexandria database"}, "ground_state": {"method": "r²SCAN", "program": "our DFT code", "energy_above_hull_meV_per_atom": 24, "magnetic_order": "ferromagnetic"}, "run_times": {"this_property": ["Our DFT code, r²SCAN single point with Bader charges (16 atoms, 1,152 k-points, spin-polarised): 4.0 min on 16 vCPUs (Intel Xeon)."]}}